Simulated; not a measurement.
{"formula": "Sn4AsTe3", "space_group": "P4/mmm", "property": "orbital make-up of the electronic states", "method": {"name": "r²SCAN+rVV10, with Löwdin's projections of the states", "program": "our DFT code", "known_error": "In our tests on 61 crystals, our DFT code and VASP agreed within 0.05 eV on a centre and 1 point on a share nine times in ten, but another choice of orbitals often changes a share by 10 to 60% of itself, and typically moves a centre by 0.1 eV, or by 0.3 for an early metal's d and 0.7 for a metal's p."}, "notes": ["Our DFT code projects the states on free atoms' orbitals, made orthogonal by Löwdin's method, and our own script averages over energy, so counts and shares are approximate.", "A shell's centre is the mean energy of the middle 80% of its filled states, over all its element's atoms, and its marks are the means around their 10% and 90% points. Its count includes its share of the bonds, so a formally empty shell has one too.", "Energies are from the Fermi level, and states are counted down to −17 eV. A shell may have gaps between its marks, so its centre is a mean and needn't be a level. Weight in a distant band can pull a mark far out, and the centre too.", "Densities of states are of both spins, and are converged to about 5%, except beside narrow peaks and in dips. Those at the Fermi level are averaged over about 0.1 eV, so beside a steep edge they take in its tail.", "The rest of the states lies in shells that aren't named, such as most elements' outer s, or in no orbital, as between the atoms.", "These states are calculated without spin–orbit coupling, which would split Sn 5p and Te 5p."], "values": {"filled_shells": {"Sn 5s": {"electrons_per_atom": 1.8, "centre_eV": -6.27, "lower_mark_eV": -9.7, "upper_mark_eV": -1.0}, "Sn 5p": {"electrons_per_atom": 2.0, "centre_eV": null, "lower_mark_eV": null, "upper_mark_eV": -0.9}, "As 4s": {"electrons_per_atom": 1.7, "centre_eV": -10.41, "lower_mark_eV": -11.4, "upper_mark_eV": -5.6}, "As 4p": {"electrons_per_atom": 3.6, "centre_eV": -2.55, "lower_mark_eV": -6.7, "upper_mark_eV": -0.5}, "Te 5s": {"electrons_per_atom": 1.8, "centre_eV": -11.48, "lower_mark_eV": -12.5, "upper_mark_eV": -7.0}, "Te 5p": {"electrons_per_atom": 4.3, "centre_eV": -3.08, "lower_mark_eV": -6.7, "upper_mark_eV": -0.9}}, "states_at_the_fermi_level_per_eV_per_atom": 0.39, "mean_states_per_eV_per_atom_in_ranges_from_the_fermi_level": {"−1.5 to 0 eV": 0.49, "−0.3 to 0 eV": 0.49, "0 to 0.3 eV": 0.33, "0 to 1.5 eV": 0.26}, "shares_at_the_fermi_level_percent": {"Te 5p": 30, "Sn 5p": 23, "As 4p": 21, "Sn 5s": 21, "Te 5s": 2, "As 4s": 1, "the rest": 3}, "states_at_the_fermi_level_per_eV_per_atom_of_its_element": {"Sn 5s": 0.16, "Sn 5p": 0.18, "As 4s": 0.031, "As 4p": 0.66, "Te 5s": 0.02, "Te 5p": 0.31}}, "structure": {"cell": {"a": 4.351, "c": 12.456}, "sites": [["Sn", "1a", 0, 0, 0], ["Sn", "1b", 0, 0, 0.5], ["Sn", "2h", 0.5, 0.5, 0.228], ["As", "1c", 0.5, 0.5, 0], ["Te", "1d", 0.5, 0.5, 0.5], ["Te", "2g", 0, 0, 0.2501]], "relaxed_in": "r²SCAN+rVV10", "starting_structure": "a calculated one from the Alexandria database"}, "ground_state": {"method": "r²SCAN+rVV10", "program": "our DFT code", "energy_above_hull_meV_per_atom": 57, "magnetic_order": "none"}, "notes_on_the_results": {"notes": ["Part of Sn 5p lies far down, among the s bands, which pull its lower mark down to −11.0 eV, and can pull its centre too, which comes out at −3.82 eV, so neither is given as a value.", "Within 1.5 eV of the Fermi level the density of states, per eV and atom and averaged over about 0.1 eV, is highest (0.73) at the upper end of that range. Within 1.5 eV of the Fermi level it is lowest (0.004) at +0.70 eV."]}, "run_times": {"this_property": ["Our DFT code, r²SCAN+rVV10 single point with density of states (8 atoms, 192 k-points, 1,350-point k-mesh for the density of states): 15 s on 16 vCPUs (AMD EPYC)."]}}